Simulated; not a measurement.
{"formula": "Cu2PSe4", "space_group": "I-42m", "property": "optical response and colour of a metal", "method": {"name": "r²SCAN", "program": "dft", "known_error": "In our tests on 21 metals, its reflectance near 633 nm missed the measured one by 4 percentage points in the median, but by 19 to 28 in copper, TiN and AuAl₂, and in an earlier test by 38 in VN."}, "notes": ["The spectrum is that of independent particles, without local fields or spin–orbit coupling. The free electrons' damping isn't calculated, but taken as 0.1 eV. The transitions between bands are smeared by 0.1 eV, and their lifetimes, which would smooth peaks and dips, are left out.", "A reflectance is a flat surface's at normal incidence, and the colour is that of its mirror reflection in daylight. They and ε are means over polarisations. The film is free-standing and has that mean ε, and the sunlight is AM1.5G. The sphere is far smaller than the wavelength, and a value for a range is a mean over photon energy. The dip is the lowest clear local minimum from 390 to 750 nm, and its place is only rough.", "r²SCAN puts the filled d bands of Cu too high, so any transitions from them begin too low, in a true metal by some tenths of an eV.", "The lowest plasmon is taken as the first energy at which ε₁ rises through zero with an ε₂ under 2, or under 5 if that zero is sharp. The strongest peak of energy loss can lie far higher. Over 8 eV ε₁ often grazes zero, so the plasmon can be many eV wide, and another zero could have counted. Its energy hasn't been tested against measurement."], "structure": {"cell": {"a": 5.679, "c": 9.779}, "sites": [["Cu", "4d", 0, 0.5, 0.25], ["P", "2a", 0, 0, 0], ["Se", "8i", 0.238, 0.238, 0.1197]], "relaxed_in": "r²SCAN", "starting_structure": "a calculated one from the Open Quantum Materials Database"}, "values": {"unscreened_plasma_energy_of_free_electrons_eV": 2.4, "polarisation_of_plasmon_and_onset": "none, as they are those of the mean ε", "lowest_plasmon_eV": 18.37, "interband_onset_eV": null, "reflectance_percent": {"450 nm": 23, "550 nm": 22, "633 nm": 24, "650 nm": 22}, "permittivity_at_633_nm": {"ε1": 7.5, "ε2": 3.0}, "dip_in_reflectance": {"wavelength_nm": 520, "reflectance_percent": 20}, "interband_ε2": {"0.5 eV": 13, "0.75 eV": 3.5, "1 eV": 4.9, "1.25 eV": 2.2, "1.5 eV": 1.5, "2 eV": 3.5, "3 eV": 3.4, "5 eV": 5.3}, "colour_CIELAB": {"L*": 55, "a*": 6, "b*": -1, "C*": 6}, "sunlight_absorbed_by_an_opaque_piece_percent": 72, "daylight_through_a_10_nm_film_percent": 66, "width_of_hyperbolic_range_eV": 0.0, "absorption_of_a_small_sphere_in_water_um2_per_um3": {"400 to 700 nm": 6.2, "700 to 1350 nm": 10}, "mean_interband_ε2_from_800_to_2500_nm": 3.9}, "ground_state": {"method": "r²SCAN", "program": "dft", "energy_above_hull_meV_per_atom": 0, "magnetic_order": "none"}, "notes_on_the_results": {"notes": ["The mean ε₁ first rises through zero at 1.18 eV, but with an ε₂ of 2.9 that is too damped to count as a plasmon. With such a loss a zero counts only if its width is under a fifth of its energy, and this one's width is 0.32 eV. The lowest zero that is sharp, or has little loss, is the plasmon at 18.37 eV. By axis, the lowest plasmons are: none under 8 eV (a zero at 1.19 eV is too damped) across c and 7.61 eV (a zero at 1.15 eV is too damped) along c.", "Up to 8 eV, the mean ε₂ of the transitions between bands has local peaks of 4.6 at 2.2 eV, 12 at 3.8 eV, 7.9 at 5.7 eV and 6.8 at 7.2 eV. It is already over 1 at 0.3 eV, the lowest energy that is looked at, so no onset is given. A clear window, in which it stays under 1 just above the plasmon, is looked for only where the plasmon lies under 5 eV.", "Between 0.5 and 5 eV, a small sphere of it in water absorbs with its most prominent peak at 1.12 eV, where its cross-section for each volume is 22 μm² per μm³ and ε is −1.2 + 3.7i for the polarisation that absorbs most. By 5 eV that cross-section has risen further, to 34. The sphere's plasmon needs ε₁ near −3.5 and a small ε₂.", "From 7.32 eV to 7.61 eV, ε₁ is negative for one polarisation and positive for another, and that is the widest of several such stretches. But to count as hyperbolic it has to be larger in size than ε₂ in both, and no such range is 0.05 eV wide. Within that stretch it comes nearest at 7.53 eV, where ε is 0.83 + 5.4i across c and −0.73 + 4.4i along c."]}, "run_times": {"this_property": ["r²SCAN single point with independent-particle optics (7 atoms, 432 k-points, 45 empty bands, k·p interpolation between the k-points): 12 min on 4 vCPUs (AMD EPYC)."]}}